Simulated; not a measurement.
{"subject": "A step of wet etching: the Si–Si bond of SiF₃–SiH₂F, attacked in water by HO₂⁻, as an oxidant, with 3 further water molecules", "context": "The cluster is a free molecule that stands for one site of silicon, with no lattice to hold it. The etchant is met in the SC-1 clean. Clusters and etchants are crossed systematically, so this needn't be a workable etch, and one step's rate isn't a film's etch rate.", "cluster_smiles": "F[Si:1](F)(F)[SiH2:2]F", "etchant_smiles": "[O-:3][OH:4]", "numbered_atoms": "1 is the centre, 2 leaves it, and 3 or an atom like it attacks, and parts from 4. Protons on N, O, S and halogens are free to move, so the names are of the starting forms.", "total_charge": -1, "method": {"search": "A learned potential (OrbMol-v2), with a correction for the solvent that we fitted to DFT, searched at random for the complexes, intermediates and saddles, with protons passing directly or by way of the other molecules. It kept only paths on which the named etchant breaks the named bond, though a water may bind the centre too, and which leave the cluster's other bonds whole. So an attack by another of the molecules, on another bond or on a capping group may be faster. Most of that search ran on a quicker network that we taught to copy the potential, which then refined the lowest. All structures are closed shells, so no path by way of radicals, or of the solid's own electrons and holes, was searched.", "structures_and_vibrations": "B3LYP-D4 in PySCF, in a C-PCM continuum of water with SMD's radii (but at least 2 Å for metals), then converged the lowest candidates, followed each saddle downhill to both its ends by relaxations in short steps, and gave the vibrations, by differences of its forces. Its basis is def2-SVP on H to F, and def2-TZVP on heavier atoms without the main groups' f functions, with diffuse functions on N, chalcogens and halogens. Every structure, vibration and energy here is from DFT or beyond. ", "energies": "Final energies are single points by PySCF, in the def2-TZVPD basis with density fitting, in SMD's continuum of water at 25 °C, with SMD18's radii for Br and I and at least 2 Å for each metal. Elements past Kr have def2's scalar-relativistic core potentials, and there is no other relativity, no spin–orbit coupling and no counterpoise correction. The second continuum is C-PCM, with 1.2 times the van der Waals radii (1.32 Å for H, and at least 2.4 Å for metals) and no surface tensions. The values in a vacuum are on the same structures. There most ions with two or more negative charges don't bind their last electrons, which only the basis holds in. CCSD(T) is a composite estimate of its basis limit in a vacuum, with ωB97M-V's solvation energy added: Hartree–Fock in quadruple zeta, MP2's correlation extrapolated from triple and quadruple zeta (both by PySCF), and Psi4's DLPNO-CCSD(T) less its local MP2 in triple zeta, with its normal cut-offs, but for a tight one on pairs and looser ones on triples. The bases are jun-cc-pV(n+d)Z for H, B to F and Al to Cl, cc-pwCVnZ for the d block, and aug-cc-pwCVnZ less its highest diffuse shell for the heavier p block, with core potentials from Cu on. The d block's outer cores and the heavier p block's d shells are correlated, and other cores are frozen. On 14 small reactions of ours, the local approximation was 0.014 eV (0.6% of their mean size) from canonical CCSD(T) on average, and at most 0.04 eV (3%), and bound every complex a little too weakly.", "charges_and_bond_orders": "Charges, Wiberg's bond orders (both in intrinsic atomic orbitals) and frontier levels are ωB97M-V's in SMD. Atoms are numbered by their lines in that point's own structure, and angles are in degrees.", "free_energies": "A free energy adds to each method's energy the zero-point and thermal terms of a rigid rotor and harmonic oscillator, with Grimme's free-rotor entropy for soft modes, at 1 mol/L. Each state is the lowest arrangement that was found for it, with no symmetry number or entropy of conformers, so values are for one bond. Changes of conformer and of hydrogen bonds, the moves of protons away from an intermediate's centre or within the reactants' and products' complexes, and a metal's uptake of water are all taken to be fast.", "barriers_and_rates": "The barrier is the largest rise in free energy along the path, from the separate reactants, their complex, or any intermediate that is reached before that rise's top. B3LYP-D4, with estimated thermal terms, judges which minima off the path are so reached. But where such a minimum seemed deep enough to raise the barrier, and its way in lay within about 30 kJ/mol of that top, ωB97M-V at 25 °C settles it for all methods. Every method's barrier is along the path that is lowest by ωB97M-V, which needn't be its own lowest. Rates are Eyring's, with no tunnelling or recrossing. The continuum is that of pure water at 25 °C at every temperature, which is a rough stand-in for a hot or concentrated bath, and its own entropy is counted in the energy. Bringing molecules together costs a gas's entropy here, so a barrier from the separate reactants probably grows too fast with temperature, by roughly 15 kJ/mol in 100 K, and these rates give no reliable activation energy."}, "known_errors": "These calculations missed their check against measurements, in every method. On 31 measured rates of molecules in water, ωB97M-V's barriers are 13 kJ/mol (17%) off on average, which is over a hundredfold in rate. It orders 49 of 53 clearly different pairs of molecules' rates rightly, but its differences are about as far off as the measured ones are large. Against 19 etch rates of Si, Ge and their compounds, each taken as one site's barrier, it's 27 kJ/mol (30%) off, and orders only 16 of 21 clear pairs rightly, so it doesn't predict selectivities. Its 22 activation energies are 30 kJ/mol (51%) too low on average. No molecule tested an oxidation, fluoride's attack on Si, or any bond of Si or Ge but Si–O, and nothing tested HfO₂, ZrO₂, a low-k film or any III–V compound but AlN. For Si–Si and Si–H bonds, ωB97M-V's barriers are 4 kJ/mol (5%) off on average against five etch rates of silicon, in baths with no oxidant. In our oxidations by peroxides, ωB97M-V is on average 14 kJ/mol (about 12% of the barrier) above CCSD(T) at 100 highest saddles whose O–O is over 1.7 Å, by up to 49, but on average level with it at 292 shorter ones. So a barrier with a long O–O is probably too high, and its choice between two mechanisms with unlike O–O lengths is unreliable. The products' complex is the lowest oxidised form that was found, which may lie further steps beyond the last saddle. In our own tests, three new searches in place of the one, with an earlier and less thorough way of following them up, moved 102 barriers by 4 kJ/mol (6%) on average, 13 of them by over 10, and by at most 26. Converging and vibrating the structures again in a triple-zeta basis on every atom moved 21 smaller cases' barriers by 1.2 kJ/mol (1.4%) on average, and by at most 4. The forces leave out the grid's response. Adding it, on a finer grid, moved 34 structures' free energies by 0.3 kJ/mol on average (0.4% of a typical barrier), and by at most 3.", "separate_reactants": {"about": "The zero of every level is the cluster alone at 1 mol/L, and the etchant together with its waters at 1 mol/L, each in the continuum. The etchant's waters are arranged as in a further search, for forms with fewer hydrogen bonds, whose softer vibrations lower the free energy. ", "cluster": {"centre": "Si3", "centre's_charge": 1.68, "centre's_neighbours": [{"atoms": "Si3–Si2", "group": "SiH₂(F), which leaves", "length_ang": 2.347, "bond_order": 0.89, "charge": 0.9}, {"atoms": "Si3–F4", "group": "F", "length_ang": 1.599, "bond_order": 0.65, "charge": -0.57, "hydrogen_bonds_accepted": 0, "angle_from_the_leaving_atom": 113}, {"atoms": "Si3–F5", "group": "F", "length_ang": 1.599, "bond_order": 0.65, "charge": -0.57, "hydrogen_bonds_accepted": 0, "angle_from_the_leaving_atom": 112}, {"atoms": "Si3–F6", "group": "F", "length_ang": 1.599, "bond_order": 0.65, "charge": -0.57, "hydrogen_bonds_accepted": 0, "angle_from_the_leaving_atom": 113}], "highest_filled_eV": -11.337, "lowest_empty_eV": 0.451}, "etchant_with_its_waters": {"molecules": "HO₂⁻ + 3 H₂O", "highest_filled_eV": -8.871, "imaginary_modes_counted_as_real_per_cm": ["54i"]}}, "mechanism": "oxidation in several steps", "lowest_path_found": [{"point": "the reactants' complex", "molecules": "Si₂H₂F₄ + HO₂⁻ + 3 H₂O", "free_energy_at_25_C_kJ_per_mol": {"ωB97M-V": 25.5, "PBE0-D3(BJ)": 29.2, "r²SCAN-D4": 23.5, "LC-ωPBE-D3(BJ)": 30.8, "CCSD(T)": 34.7, "ωB97M-V in C-PCM": 30.9}, "energy_without_thermal_terms_by_ωB97M-V_kJ_per_mol": -45.4, "centre": "Si2", "centre's_charge": 1.64, "centre's_neighbours": [{"atoms": "Si2–Si5", "group": "SiH₂(F), which leaves", "length_ang": 2.32, "bond_order": 0.9, "charge": 0.87}, {"atoms": "Si2–F1", "group": "F", "length_ang": 1.603, "bond_order": 0.64, "charge": -0.57, "hydrogen_bonds_accepted": 0, "angle_from_the_leaving_atom": 115}, {"atoms": "Si2–F3", "group": "F", "length_ang": 1.605, "bond_order": 0.64, "charge": -0.58, "hydrogen_bonds_accepted": 0, "angle_from_the_leaving_atom": 115}, {"atoms": "Si2–F4", "group": "F", "length_ang": 1.611, "bond_order": 0.63, "charge": -0.58, "hydrogen_bonds_accepted": 0, "angle_from_the_leaving_atom": 113}]}, {"point": "saddle 1", "what": "Between the two ends of its descents, Si2–O10 forms, H17 moves from O10 to O11 and H20 moves from O11 to O7.", "unstable_mode_per_cm": "128i", "that_mode_mostly_changes": ["Si2–O10"], "free_energy_at_25_C_kJ_per_mol": {"ωB97M-V": 26.9, "PBE0-D3(BJ)": 29.6, "r²SCAN-D4": 22.9, "LC-ωPBE-D3(BJ)": 31.1, "CCSD(T)": 37.5, "ωB97M-V in C-PCM": 32.4}, "energy_without_thermal_terms_by_ωB97M-V_kJ_per_mol": -44.6, "centre": "Si2", "centre's_charge": 1.63, "centre's_neighbours": [{"atoms": "Si2–Si5", "group": "SiH₂(F), which leaves", "length_ang": 2.32, "bond_order": 0.89, "charge": 0.85}, {"atoms": "Si2–F1", "group": "F", "length_ang": 1.611, "bond_order": 0.63, "charge": -0.58, "hydrogen_bonds_accepted": 0, "angle_from_the_leaving_atom": 121}, {"atoms": "Si2–F3", "group": "F", "length_ang": 1.614, "bond_order": 0.62, "charge": -0.58, "hydrogen_bonds_accepted": 0, "angle_from_the_leaving_atom": 120}, {"atoms": "Si2–F4", "group": "F", "length_ang": 1.64, "bond_order": 0.58, "charge": -0.61, "hydrogen_bonds_accepted": 0, "angle_from_the_leaving_atom": 104}, {"atoms": "Si2–O10", "group": "OH₂", "length_ang": 2.234, "bond_order": 0.23, "charge": -0.73, "hydrogen_bonds_accepted": 1, "angle_from_the_leaving_atom": 74}], "other_changing_bonds": [{"atoms": "O7–H20", "length_ang": 1.509, "bond_order": 0.22}, {"atoms": "O10–H17", "length_ang": 1.023, "bond_order": 0.66}, {"atoms": "O11–H17", "length_ang": 1.567, "bond_order": 0.18}, {"atoms": "O11–H20", "length_ang": 1.039, "bond_order": 0.64}]}, {"point": "intermediate 1", "what": "an adduct", "molecules": "Si₂H₃OF₄⁻ + H₂O₂ + 2 H₂O", "free_energy_at_25_C_kJ_per_mol": {"ωB97M-V": -69.8, "PBE0-D3(BJ)": -64.7, "r²SCAN-D4": -68.1, "LC-ωPBE-D3(BJ)": -65.9, "CCSD(T)": -59.7, "ωB97M-V in C-PCM": -77.8}, "energy_without_thermal_terms_by_ωB97M-V_kJ_per_mol": -151.5, "centre": "Si2", "centre's_charge": 1.63, "centre's_neighbours": [{"atoms": "Si2–Si5", "group": "SiH₂(F), which leaves", "length_ang": 2.334, "bond_order": 0.85, "charge": 0.78}, {"atoms": "Si2–F1", "group": "F", "length_ang": 1.644, "bond_order": 0.59, "charge": -0.6, "hydrogen_bonds_accepted": 0, "angle_from_the_leaving_atom": 122}, {"atoms": "Si2–F3", "group": "F", "length_ang": 1.79, "bond_order": 0.41, "charge": -0.63, "hydrogen_bonds_accepted": 1, "angle_from_the_leaving_atom": 82}, {"atoms": "Si2–F4", "group": "F", "length_ang": 1.699, "bond_order": 0.5, "charge": -0.65, "hydrogen_bonds_accepted": 0, "angle_from_the_leaving_atom": 95}, {"atoms": "Si2–O10", "group": "OH", "length_ang": 1.667, "bond_order": 0.71, "charge": -0.9, "hydrogen_bonds_accepted": 1, "angle_from_the_leaving_atom": 122}]}, {"point": "saddle 2", "what": "Between the two ends of its descents, Si5–O7 forms, Si2–O10 breaks and H17 moves from O7 to O10.", "unstable_mode_per_cm": "590i", "that_mode_mostly_changes": ["O7–H17", "O10–H17"], "free_energy_at_25_C_kJ_per_mol": {"ωB97M-V": -22.7, "PBE0-D3(BJ)": -21.0, "r²SCAN-D4": -28.0, "LC-ωPBE-D3(BJ)": -21.5, "CCSD(T)": -7.1, "ωB97M-V in C-PCM": -31.0}, "energy_without_thermal_terms_by_ωB97M-V_kJ_per_mol": -98.5, "centre": "Si2", "centre's_charge": 1.61, "centre's_neighbours": [{"atoms": "Si2–Si5", "group": "SiH₂(F)(O), which leaves", "length_ang": 2.378, "bond_order": 0.86, "charge": 0.78}, {"atoms": "Si2–F1", "group": "F", "length_ang": 1.649, "bond_order": 0.58, "charge": -0.61, "hydrogen_bonds_accepted": 0, "angle_from_the_leaving_atom": 126}, {"atoms": "Si2–F3", "group": "F", "length_ang": 1.704, "bond_order": 0.51, "charge": -0.65, "hydrogen_bonds_accepted": 0, "angle_from_the_leaving_atom": 92}, {"atoms": "Si2–F4", "group": "F", "length_ang": 1.644, "bond_order": 0.59, "charge": -0.61, "hydrogen_bonds_accepted": 0, "angle_from_the_leaving_atom": 124}, {"atoms": "Si2–O10", "group": "OH₂", "length_ang": 1.83, "bond_order": 0.48, "charge": -0.8, "hydrogen_bonds_accepted": 0, "angle_from_the_leaving_atom": 88}], "other_changing_bonds": [{"atoms": "Si5–O7", "length_ang": 2.235, "bond_order": 0.24}, {"atoms": "O7–H17", "length_ang": 1.251, "bond_order": 0.37}, {"atoms": "O10–H17", "length_ang": 1.163, "bond_order": 0.46}]}, {"point": "intermediate 2", "what": "an intermediate with the bond whole", "molecules": "Si₂H₃O₂F₄⁻ + 3 H₂O", "free_energy_at_25_C_kJ_per_mol": {"ωB97M-V": -58.1, "PBE0-D3(BJ)": -51.7, "r²SCAN-D4": -54.9, "LC-ωPBE-D3(BJ)": -50.3, "CCSD(T)": -47.2, "ωB97M-V in C-PCM": -69.2}, "energy_without_thermal_terms_by_ωB97M-V_kJ_per_mol": -134.8, "centre": "Si2", "centre's_charge": 1.56, "centre's_neighbours": [{"atoms": "Si2–Si5", "group": "SiH₂(F)(O), which leaves", "length_ang": 2.363, "bond_order": 0.85, "charge": 0.91}, {"atoms": "Si2–F1", "group": "F", "length_ang": 1.62, "bond_order": 0.62, "charge": -0.59, "hydrogen_bonds_accepted": 0, "angle_from_the_leaving_atom": 118}, {"atoms": "Si2–F3", "group": "F", "length_ang": 1.628, "bond_order": 0.61, "charge": -0.6, "hydrogen_bonds_accepted": 0, "angle_from_the_leaving_atom": 113}, {"atoms": "Si2–F4", "group": "F", "length_ang": 1.621, "bond_order": 0.62, "charge": -0.59, "hydrogen_bonds_accepted": 0, "angle_from_the_leaving_atom": 118}]}, {"point": "saddle 3", "what": "Between the two ends of its descents, Si2–O7 forms, Si2–Si5 breaks, O7–O8 breaks and H16 moves from O9 to O8.", "unstable_mode_per_cm": "390i", "that_mode_mostly_changes": ["O7–O8", "Si2–O7"], "free_energy_at_25_C_kJ_per_mol": {"ωB97M-V": -28.7, "PBE0-D3(BJ)": -34.0, "r²SCAN-D4": -65.5, "LC-ωPBE-D3(BJ)": 2.5, "CCSD(T)": -32.2, "ωB97M-V in C-PCM": -37.5}, "energy_without_thermal_terms_by_ωB97M-V_kJ_per_mol": -103.3, "centre": "Si2", "centre's_charge": 1.51, "centre's_neighbours": [{"atoms": "Si2–Si5", "group": "SiH₂(F)(O), which leaves", "length_ang": 2.534, "bond_order": 0.56, "charge": 1.13}, {"atoms": "Si2–F1", "group": "F", "length_ang": 1.64, "bond_order": 0.59, "charge": -0.6, "hydrogen_bonds_accepted": 0, "angle_from_the_leaving_atom": 116}, {"atoms": "Si2–F3", "group": "F", "length_ang": 1.63, "bond_order": 0.61, "charge": -0.6, "hydrogen_bonds_accepted": 0, "angle_from_the_leaving_atom": 120}, {"atoms": "Si2–F4", "group": "F", "length_ang": 1.641, "bond_order": 0.59, "charge": -0.59, "hydrogen_bonds_accepted": 1, "angle_from_the_leaving_atom": 116}, {"atoms": "Si2–O7", "group": "O(O)(Si)", "length_ang": 2.279, "bond_order": 0.27, "charge": -0.61, "hydrogen_bonds_accepted": 0, "angle_from_the_leaving_atom": 41}], "other_changing_bonds": [{"atoms": "O7–O8", "length_ang": 1.634, "bond_order": 0.75}]}, {"point": "the products' complex", "molecules": "Si₂H₃O₂F₄⁻ + 3 H₂O", "free_energy_at_25_C_kJ_per_mol": {"ωB97M-V": -641.7, "PBE0-D3(BJ)": -612.0, "r²SCAN-D4": -631.4, "LC-ωPBE-D3(BJ)": -626.2, "CCSD(T)": -646.5, "ωB97M-V in C-PCM": -650.5}, "energy_without_thermal_terms_by_ωB97M-V_kJ_per_mol": -727.8, "centre": "Si2", "centre's_charge": 2.0, "centre's_neighbours": [{"atoms": "Si2–Si5", "group": "SiH₂(F)(O), which leaves", "length_ang": 3.062, "bond_order": 0, "charge": 1.46}, {"atoms": "Si2–F1", "group": "F", "length_ang": 1.7, "bond_order": 0.51, "charge": -0.66, "hydrogen_bonds_accepted": 0}, {"atoms": "Si2–F3", "group": "F", "length_ang": 1.645, "bond_order": 0.59, "charge": -0.61, "hydrogen_bonds_accepted": 0}, {"atoms": "Si2–F4", "group": "F", "length_ang": 1.713, "bond_order": 0.49, "charge": -0.65, "hydrogen_bonds_accepted": 0}, {"atoms": "Si2–O7", "group": "O(Si)", "length_ang": 1.678, "bond_order": 0.64, "charge": -1.02, "hydrogen_bonds_accepted": 0}, {"atoms": "Si2–O9", "group": "OH", "length_ang": 1.663, "bond_order": 0.71, "charge": -0.91, "hydrogen_bonds_accepted": 1}]}], "barrier": {"at_25_C_kJ_per_mol": {"ωB97M-V": 47.1, "PBE0-D3(BJ)": 43.7, "r²SCAN-D4": 40.2, "LC-ωPBE-D3(BJ)": 68.4, "CCSD(T)": 52.6, "ωB97M-V in C-PCM": 46.8}, "range_over_the_methods_kJ_per_mol": 28.2, "that_range_as_percent_of_ωB97M-V's_barrier": 60, "by_ωB97M-V_it_runs": "from intermediate 1 to saddle 2", "its_parts_by_ωB97M-V_kJ_per_mol": {"energy_in_a_vacuum": 56.9, "the_continuum": -3.9, "zero_point_energy": -10.3, "thermal_enthalpy": -2.5, "minus_T_times_entropy": 6.9}, "the_same_rise_by_the_structures'_B3LYP-D4_kJ_per_mol": 53.0}, "rates": [{"celsius": 25, "barrier_by_ωB97M-V_kJ_per_mol": 47.1, "log10_of_the_rate_per_second_with_1_mol_per_L_of_etchant": {"ωB97M-V": 4.5, "PBE0-D3(BJ)": 5.1, "r²SCAN-D4": 5.8, "LC-ωPBE-D3(BJ)": 0.8, "CCSD(T)": 3.6, "ωB97M-V in C-PCM": 4.6}}, {"celsius": 80, "barrier_by_ωB97M-V_kJ_per_mol": 48.1, "log10_of_the_rate_per_second_with_1_mol_per_L_of_etchant": {"ωB97M-V": 5.8, "PBE0-D3(BJ)": 6.2, "r²SCAN-D4": 6.8, "LC-ωPBE-D3(BJ)": 2.7, "CCSD(T)": 4.9, "ωB97M-V in C-PCM": 5.8}}], "net_reaction": {"about": "That bond's reaction with the neutral reagent, between separate molecules in the continuum with no explicit water, each at 1 mol/L but for water, which is pure. The path's own products may differ from these, as by taking up water. Against eight measured equilibria, ωB97M-V's net reactions are 28 kJ/mol (109%) too favourable for the four in which HF replaces a borate's OH, and 6 (47%) off on average for the rest.", "smiles": "F[SiH2][Si](F)(F)F + OO >> F[SiH2]O[Si](F)(F)F + O", "free_energy_at_25_C_kJ_per_mol": {"ωB97M-V": -575.2, "PBE0-D3(BJ)": -551.9, "r²SCAN-D4": -569.2, "LC-ωPBE-D3(BJ)": -563.3, "CCSD(T)": -589.9, "ωB97M-V in C-PCM": -578.0}, "energy_without_thermal_terms_by_ωB97M-V_kJ_per_mol": -591.6}, "other_saddles_or_held_points": {"about": "These are the structures' own B3LYP-D4 energies, with no thermal terms, above the reactants' complex. None is on the paths above.", "list": [{"between": ["an adduct", "an adduct"], "is_a_saddle": true, "energy_kJ_per_mol": -69.5, "changing_bonds_ang": ["Si–O 2.67"]}, {"between": ["the products' complex", "an adduct"], "is_a_saddle": true, "energy_kJ_per_mol": -63.2, "changing_bonds_ang": ["Si–Si 2.46", "Si–O 2.40", "O–O 1.67"]}, {"between": ["intermediate 2", "an adduct"], "is_a_saddle": true, "energy_kJ_per_mol": -60.5, "changing_bonds_ang": ["Si–O 2.19"]}, {"between": ["intermediate 2", "an adduct"], "is_a_saddle": true, "energy_kJ_per_mol": -42.0, "changing_bonds_ang": ["Si–O 1.83", "O–H 1.36", "O–H 1.10"]}, {"between": ["intermediate 1", "an adduct"], "is_a_saddle": true, "energy_kJ_per_mol": -39.6, "changing_bonds_ang": ["Si–O 1.85", "O–H 1.49", "O–H 1.26", "O–H 1.04", "O–H 1.16", "O–H 1.04", "O–H 1.51"]}, {"between": ["intermediate 1", "an adduct"], "is_a_saddle": true, "energy_kJ_per_mol": -21.4, "changing_bonds_ang": ["O–H 1.35", "O–H 1.12", "O–H 1.33", "O–H 1.11"]}, {"between": ["intermediate 2", "an intermediate with the bond whole"], "is_a_saddle": true, "energy_kJ_per_mol": -5.5, "changing_bonds_ang": ["Si–O 2.81", "Si–O 2.53"]}, {"between": ["an intermediate with the bond whole", "an adduct"], "is_a_saddle": true, "energy_kJ_per_mol": -5.4, "changing_bonds_ang": ["Si–O 2.30", "Si–O 2.57"]}, {"between": ["intermediate 1", "an intermediate with the bond whole"], "is_a_saddle": true, "energy_kJ_per_mol": -2.6, "changing_bonds_ang": ["Si–O 2.25", "Si–O 2.62", "O–H 1.49", "O–H 1.02", "O–H 1.55", "O–H 1.04"]}]}, "starts_in_the_search": 7340, "series": ["SiF₃ bound to a substituted Si, in which what changes is the group that leaves", "SiF₃–SiH₂F with each etchant"], "structures_ang": {"the separate cluster": ["F 0.903 0.732 1.938", "Si 1.133 0.135 0.444", "Si -1.011 -0.146 -0.468", "F -1.952 -1.078 0.429", "F -0.972 -0.822 -1.917", "F -1.810 1.228 -0.644", "H 1.898 1.122 -0.343", "H 1.810 -1.171 0.560"], "the reactants' complex": ["F 0.860 1.860 0.402", "Si 1.141 1.030 1.744", "F 0.149 1.641 2.847", "F 2.590 1.554 2.214", "Si 1.045 -1.277 1.523", "F 2.534 -1.805 1.992", "O -1.069 -0.328 -2.473", "O -1.390 -1.563 -1.747", "O 1.509 0.027 -2.298", "O -1.164 -0.261 0.925", "O -1.994 1.457 -0.894", "H 0.922 -1.736 0.133", "H 0.124 -1.892 2.494", "H -1.290 -1.307 -0.808", "H 1.890 -0.369 -3.095", "H 0.509 -0.139 -2.375", "H -1.503 0.472 0.326", "H -1.835 -0.380 1.614", "H -1.397 2.220 -0.925", "H -1.631 0.794 -1.598"], "saddle 1": ["F 0.821 1.846 0.455", "Si 0.935 0.892 1.749", "F 0.030 1.474 2.952", "F 2.392 1.418 2.288", "Si 1.212 -1.401 1.528", "F 2.701 -1.844 2.041", "O -1.117 -0.390 -2.468", "O -1.396 -1.553 -1.616", "O 1.457 0.044 -2.314", "O -1.012 0.127 0.964", "O -2.061 1.447 -0.991", "H 1.112 -1.832 0.121", "H 0.243 -2.109 2.392", "H -1.219 -1.220 -0.716", "H 1.863 -0.460 -3.034", "H 0.464 -0.153 -2.386", "H -1.440 0.726 0.255", "H -1.699 -0.048 1.628", "H -1.598 2.278 -1.176", "H -1.691 0.757 -1.674"], "intermediate 1": ["F -3.267 0.713 0.960", "Si -1.631 0.610 0.850", "F -1.835 -1.088 0.323", "F -1.457 2.190 1.449", "Si -0.346 -0.393 2.521", "F 0.329 0.676 3.576", "O -0.213 -1.058 -2.330", "O -0.648 -2.302 -1.742", "O 1.671 1.767 -0.355", "O -0.989 1.048 -0.625", "O 2.230 -0.724 -1.340", "H -1.130 -1.328 3.370", "H 0.802 -1.143 1.948", "H -1.115 -1.986 -0.932", "H 1.919 2.515 -0.918", "H 0.699 1.660 -0.477", "H 2.150 0.204 -1.002", "H -0.851 0.320 -1.270", "H 2.945 -0.700 -1.995", "H 0.737 -0.980 -2.012"], "saddle 2": ["F -1.785 -0.347 0.449", "Si -0.717 -1.560 0.117", "F -1.947 -2.416 -0.693", "F -0.708 -2.671 1.328", "Si 0.708 -1.664 -1.784", "F 0.227 -3.116 -2.496", "O 1.572 0.246 -1.009", "O 0.765 1.395 -1.362", "O 0.002 1.261 2.808", "O 0.592 -0.620 0.985", "O -0.464 2.892 0.666", "H 0.388 -0.765 -2.926", "H 2.132 -2.015 -1.571", "H 0.302 1.106 -2.172", "H -0.239 1.920 2.109", "H -0.818 1.097 3.299", "H 1.149 -0.071 0.124", "H 0.348 0.007 1.722", "H -0.102 2.331 -0.055", "H -1.406 2.989 0.459"], "intermediate 2": ["F 3.312 -1.571 0.437", "Si 2.989 -0.378 -0.610", "F 4.490 0.182 -0.899", "F 2.682 -1.137 -2.010", "Si 1.492 1.316 0.078", "F 2.549 2.543 -0.558", "O 0.523 -1.190 0.022", "O 0.551 -0.035 0.898", "O -1.487 -0.701 -1.678", "O -1.820 0.194 2.143", "O -3.518 -0.111 0.041", "H 0.431 1.585 -0.929", "H 1.436 1.984 1.408", "H -0.932 0.099 1.705", "H -0.219 -0.988 -0.622", "H -1.297 0.111 -2.173", "H -2.966 -0.034 0.862", "H -1.855 -0.516 2.802", "H -4.094 -0.876 0.192", "H -2.268 -0.477 -1.108"], "saddle 3": ["F -1.386 -3.019 -2.189", "Si -1.162 -1.645 -1.323", "F -2.712 -1.226 -1.042", "F -0.738 -2.296 0.123", "Si 0.448 0.049 -2.301", "F 1.367 1.434 -2.447", "O -0.359 0.435 -0.850", "O -0.009 1.864 -0.140", "O 2.183 0.881 1.157", "O -1.559 1.145 2.034", "O 0.362 -0.812 2.384", "H -0.273 0.142 -3.595", "H 1.565 -0.930 -2.288", "H -0.620 1.739 0.630", "H 2.759 0.460 0.501", "H 1.460 1.310 0.629", "H -1.567 1.746 2.794", "H -0.913 0.434 2.272", "H 1.087 -0.290 1.963", "H 0.067 -1.423 1.688"], "the products' complex": ["F -0.327 1.971 1.593", "Si -0.525 1.807 -0.089", "F -1.178 3.316 -0.124", "F -0.748 1.724 -1.784", "Si 2.161 1.404 -1.502", "F 1.869 -0.065 -2.154", "O 1.136 1.663 -0.276", "O -0.399 -1.754 -1.186", "O -1.472 0.451 0.080", "O 0.023 -2.836 1.305", "O -1.576 -0.913 2.458", "H 2.023 2.371 -2.605", "H 3.531 1.330 -0.966", "H 0.405 -1.411 -1.608", "H -1.551 0.080 0.993", "H -0.841 -0.950 -0.821", "H 0.951 -2.724 1.561", "H -0.031 -2.497 0.376", "H -2.442 -1.314 2.629", "H -1.012 -1.654 2.122"]}, "run_times": ["search by a learned potential (OrbMol-v2) plus a model of solvation, 2 runs (12 to 20 atoms): 329 to 1,023 s each on 16 vCPUs (AMD EPYC, Intel Xeon).", "convergence of saddles, with the descents to their ends, by B3LYP-D4 in C-PCM water, in PySCF, 20 runs (20 atoms): 59 to 1,457 s each on 8 vCPUs (AMD EPYC, Intel Xeon).", "relaxation of the lowest candidates by B3LYP-D4 in C-PCM water, in PySCF, 4 runs (20 atoms): 94 to 463 s each on 8 vCPUs (AMD EPYC, Intel Xeon).", "vibrations by B3LYP-D4 in C-PCM water, in PySCF, 8 runs (20 atoms): 361 to 763 s each on 16 vCPUs (AMD EPYC, Intel Xeon).", "def2-TZVPD single points in PySCF, in four functionals in SMD water, and in ωB97M-V also in C-PCM and a vacuum, 14 runs (3 to 20 atoms): 18 to 751 s each on 4 vCPUs (AMD EPYC, Intel Xeon).", "search by a learned potential (OrbMol-v2) plus a model of solvation, 4 runs (3 to 9 atoms): 10 to 125 s each on 4 vCPUs (AMD EPYC, Intel Xeon).", "relaxation of the lowest candidates by B3LYP-D4 in C-PCM water, in PySCF, 5 runs (3 to 12 atoms): 17 to 183 s each on 4 vCPUs (AMD EPYC).", "vibrations by B3LYP-D4 in C-PCM water, in PySCF, 5 runs (3 to 12 atoms): 7 to 170 s each on 4 vCPUs (AMD EPYC, Intel Xeon)."]}